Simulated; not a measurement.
{"formula": "GdRuC2", "space_group": "Cmcm", "property": "orbital make-up of the electronic states", "method": {"name": "r²SCAN, with Löwdin's projections of the states", "program": "our DFT code", "known_error": "In our tests on 61 crystals, our DFT code and VASP agreed within 0.05 eV on a centre and 1 point on a share nine times in ten, but another choice of orbitals often changes a share by 10 to 60% of itself, and typically moves a centre by 0.1 eV, or by 0.3 for an early metal's d and 0.7 for a metal's p."}, "notes": ["Our DFT code projects the states on free atoms' orbitals, made orthogonal by Löwdin's method, and our own script averages over energy, so counts and shares are approximate.", "A shell's centre is the mean energy of the middle 80% of its filled states, over all its element's atoms, and its marks are the means around their 10% and 90% points. Its count includes its share of the bonds, so a formally empty shell has one too.", "r²SCAN puts Gd's filled 4f states about 3 eV too high, and its empty ones too low.", "Energies are from the Fermi level, and states are counted down to −12 eV, or −17 for Gd 5d and C 2p. A shell may have gaps between its marks, so its centre is a mean and needn't be a level. Weight in a distant band can pull a mark far out, and the centre too.", "Densities of states are of both spins, and are converged to about 5%, except beside narrow peaks and in dips. Those at the Fermi level are averaged over about 0.1 eV, so beside a steep edge they take in its tail.", "The rest of the states lies in shells that aren't named, such as most elements' outer s, or in no orbital, as between the atoms. Most metals' empty p shells aren't projected on, so their neighbours' counts and shares take in part of that weight.", "The d shell of Gd is wide enough to take in part of the neighbours' states, so its weight in the filled states and at the Fermi level can be too high.", "These states are calculated without spin–orbit coupling, which would split Gd 4f.", "The remaining notes are on the crystal's structure and ground state.", "r²SCAN can choose the wrong magnetic order in a metal."], "caution": "The crystal's structure or ground state is in some doubt; see the notes after the results.", "structure": {"cell": {"a": 4.363, "b": 9.297, "c": 5.2}, "sites": [["Gd", "4c", 0, 0.3175, 0.25], ["Ru", "4a", 0, 0, 0], ["C", "8g", 0.1569, 0.5853, 0.25]], "relaxed_in": "r²SCAN", "starting_structure": "a calculated one from the Materials Project"}, "values": {"filled_shells": {"Gd 5d": {"electrons_per_atom": 1.9, "centre_eV": -3.27, "lower_mark_eV": -10.0, "upper_mark_eV": -0.5}, "Gd 4f": {"electrons_per_atom": 7.1, "centre_eV": -4.83, "lower_mark_eV": -5.0, "upper_mark_eV": -4.6}, "Ru 4d": {"electrons_per_atom": 7.0, "centre_eV": -2.73, "lower_mark_eV": -6.5, "upper_mark_eV": -0.7}, "C 2p": {"electrons_per_atom": 3.1, "centre_eV": -4.99, "lower_mark_eV": -9.8, "upper_mark_eV": -1.4}}, "states_at_the_fermi_level_per_eV_per_atom": 0.47, "mean_states_per_eV_per_atom_in_ranges_from_the_fermi_level": {"−1.5 to 0 eV": 0.6, "−0.3 to 0 eV": 0.53, "0 to 0.3 eV": 0.42, "0 to 1.5 eV": 0.3}, "shares_at_the_fermi_level_percent": {"Ru 4d": 38, "C 2p": 28, "Gd 5d": 21, "Gd 4f": 2, "the rest": 11}, "states_at_the_fermi_level_per_eV_per_atom_of_its_element": {"Gd 5d": 0.39, "Gd 4f": 0.035, "Ru 4d": 0.71, "C 2p": 0.26}}, "ground_state": {"method": "r²SCAN", "program": "our DFT code", "energy_above_hull_meV_per_atom": 32, "magnetic_order": "ferrimagnetic", "kind_of_order_is_decided_in_this_method": false}, "notes_on_the_results": {"notes": ["Within 1.5 eV of the Fermi level the density of states, per eV and atom and averaged over about 0.1 eV, is highest (0.78) at −1.15 eV. Within 1.5 eV of the Fermi level it is lowest (0.088) at +0.75 eV.", "The remaining notes are on the crystal's structure and ground state.", "Learned potentials relaxed some other structures of this formula and put them higher, and DFT didn't calculate them, so one may still be lower.", "The magnetic order is undecided, since the lowest states are too close to rank with confidence."]}, "run_times": {"this_property": ["Our DFT code, r²SCAN single point with density of states (8 atoms, 567 k-points, 3,757-point k-mesh for the density of states, spin-polarised): 50 s on 16 vCPUs (AMD EPYC)."]}}